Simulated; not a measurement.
{"material": "amorphous La₀.₇Mg₀.₃O₁.₃₅ on 4H-SiC", "family": "amorphous insulators on GaN and silicon carbide", "design": {"channel": "4H-SiC", "host": "La", "guest": "Mg", "share": 0.3, "nitrogen": 0}, "what": "band alignment of amorphous La₀.₇Mg₀.₃O₁.₃₅ on 4H-SiC(0001)", "method": "The line-up is the mean of 10 stacks in r²SCAN, and the insulator's edges are the median of 6 vibrating cells in dielectric-dependent PBE0. All were quenched with the learned potential PET-MAD. The channel's edges are HSE06's, with spin–orbit coupling. The code is our DFT code, but for the channel's lattice and spin–orbit shift and the permittivity, which are VASP's. The interfaces are abrupt, with no interlayer. A stack has a gap if r²SCAN gives it over 0.3 eV at its one k-point. The others are averaged in, and the barriers are unsound if they are the majority. The optical permittivity is from r²SCAN in VASP.", "check_against_measurements": {"summary": "Barriers for holes were compared with 18 photoemission values from three groups, mostly of simple oxides on GaN. A change of insulator within one group's values was 0.63 eV off, against 1.03 eV for predicting no change, but among the metal oxides alone it was hardly better than predicting no change. Barriers for electrons failed the same check (1.6 eV off, no better than no change), and oxynitrides, the interface's own dipole and the other properties are unchecked.", "properties": {"barrier for holes": {"bar": "missed, with an error in a change of 0.63 eV, where 0.5 was allowed and predicting no change gives 1.03", "least_change_taken_as_resolved": "0.65 eV"}}, "failed": {"barrier for electrons": "an error in a change of 1.63 eV, against a bar of 0.50 and 1.60 for predicting no change"}}, "known_limit": "Against 12 measured cases on GaN and SiC, ten of this method's conduction edges were within about 0.8 eV, as often high as low. MgO's was about 3 eV too low, and that of an oxide of Al and Ti 1.5 eV too high. So a change in the barrier for electrons between insulators was no better than predicting none.", "caveats": ["By our own rule, a cell is partly crystallised if its cations' strongest Bragg peak is over half a perfect crystal's. Glassy ones have 0.15 to 0.4 of it, and some lie between.", "The hybrid's gaps of these glasses can miss those of real films by about 2 eV either way. Silica's is 9.9 eV against a measured 8.9 (Afanas'ev and Stesmans, 2000), and MgO's barriers on GaN are 2.3 eV for holes and 0.1 for electrons, against a measured 1.2 and 2.8 (Supardan and colleagues, 2019)."], "percent_of_stacks_with_a_gap": 100.0, "channel_gap_ev": 3.137, "values": {"electron_barrier_ev": -0.201, "hole_barrier_ev": 2.252, "insulator_gap_ev": 5.189, "density_g_cm3": 5.344, "optical_permittivity": 3.833}, "standard_errors_of_sampling": {"electron_barrier_ev": 0.172, "hole_barrier_ev": 0.156, "insulator_gap_ev": 0.079, "density_g_cm3": 0.05, "optical_permittivity": 0.032}, "partly_crystallised_but_counted_with_the_rest": {"stacks": "0 of 10", "cells_of_the_glass": "0 of 6"}, "definitions": "The barrier for holes is the channel's valence edge less the insulator's, and that for electrons is the insulator's conduction edge less the channel's. By our own rule, the glass's valence edge passes over one filled level for every 20 anions, which in oxides usually puts it 0.2 to 0.7 eV under the highest, and with nitrogen can put it further. Its conduction edge passes over up to as many empty levels that are spread over fewer than ten atoms.", "run_times": ["r²SCAN and HSE06 on the channel's crystal in our DFT code (8 atoms): 8 s on 16 vCPUs (Intel Xeon).", "melt, quench and vibrations of the glass with PET-MAD, 6 runs (101 atoms): 1,826 to 1,907 s each on 4 vCPUs (AMD EPYC).", "r²SCAN relaxation of the glass in our DFT code, 6 runs (101 atoms): 114 to 884 s each on 16 vCPUs (AMD EPYC, Intel Xeon).", "levels of the glass in our DFT code, once with HSE06 and twice with dielectric-dependent PBE0, 6 runs (101 atoms): 288 to 979 s each on 16 vCPUs (AMD EPYC, Intel Xeon).", "melt and quench of the insulator on the channel with PET-MAD, 10 runs (274 atoms): 724 to 2,111 s each on 16 vCPUs (AMD EPYC, Intel Xeon).", "r²SCAN relaxation of the stack in our DFT code, 10 runs (370 atoms): 243 to 831 s each on 16 vCPUs (AMD EPYC, Intel Xeon)."]}